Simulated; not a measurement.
{"material": "amorphous In₅₂Zn₃₆Sn₁₂ oxide", "nominal_atomic_percent": {"In": 21.85, "O": 57.98, "Sn": 5.04, "Zn": 15.13}, "how_its_cells_were_made": "The learned potential PET-MAD-S 1.6 cooled 6 melts of about 100 atoms (starting temperature 3100 to 3600 K) at 68 to 79 K/ps, with its pressure corrected to DFT's, to 45% of their starting temperature, and then to 300 K in a few ps. VASP, in r²SCAN+rVV10 without spin, then relaxed each glass's atoms and volume at 0 K. Springs kept the hot anions from pairing. So fast a quench leaves more disorder than a real glass has, and the composition may really crystallise or unmix.", "cell": "Number 1 of 6. One cell's values scatter about the glass's.", "atoms_in_the_cell": {"In": 22, "O": 58, "Sn": 5, "Zn": 15}, "structure": {"method": "A learned potential's quench, last relaxed in r²SCAN+rVV10 by our DFT code.", "cubic_cell_side_angstrom": 10.84, "positions_angstrom": {"In": [[10.48, 3.85, 3.52], [2.93, 8.74, 1.23], [10.12, 1.66, 0.79], [7.63, 3.98, 1.73], [6.44, 6.19, 7.84], [3.48, 8.3, 8.18], [2.59, 4.59, 4.11], [7.94, 1.03, 3.84], [7.28, 0.36, 0.58], [8.74, 8.25, 8.05], [5.55, 6.35, 2.35], [3.78, 2.81, 7.47], [2.13, 1.34, 2.32], [3.02, 7.92, 4.83], [1.62, 3.56, 10.75], [3.22, 0.19, 5.6], [8.39, 3.58, 6.66], [4.2, 5.15, 9.93], [9.66, 0.84, 8.49], [0.28, 7.15, 2.25], [6.76, 0.67, 6.88], [4.64, 3.1, 1.59]], "O": [[9.61, 8.39, 1.23], [0.44, 2.01, 9.84], [10.58, 0.02, 6.41], [9.56, 5.21, 5.85], [6.91, 9.87, 2.16], [7.18, 7.62, 9.36], [4.38, 9.57, 4.5], [5.86, 1.5, 3.2], [6.07, 4.61, 0.18], [9.75, 7.03, 9.4], [1.04, 3.55, 5.06], [2.61, 4.23, 8.65], [9.82, 1.97, 4.26], [1.89, 6.23, 5.61], [3.78, 10.6, 1.67], [3.66, 1.14, 8.79], [10.21, 8.23, 6.5], [7.51, 6.8, 1.55], [6.72, 5.04, 5.89], [5.83, 1.93, 0.09], [0.94, 5.42, 3.01], [0.63, 0.01, 1.52], [0.44, 10.19, 9.03], [0.3, 5.11, 10.54], [2.06, 1.54, 6.87], [7.97, 4.74, 8.45], [10.07, 2.53, 7.26], [3.36, 2.81, 3.23], [7.27, 2.26, 5.51], [3.08, 1.94, 0.48], [9.13, 0.17, 10.51], [3.99, 6.26, 3.82], [9.3, 10.01, 3.65], [9.54, 7.29, 3.86], [1.61, 0.56, 4.26], [1.7, 8.51, 3.2], [4.61, 7.57, 1.01], [6.75, 7.44, 3.92], [4.75, 6.87, 9.02], [7.55, 7.46, 6.48], [8.61, 3.5, 10.76], [4.05, 3.96, 5.67], [8.6, 4.72, 3.35], [8.27, 10.24, 7.73], [4.85, 1.3, 6.27], [7.18, 10.23, 5.24], [1.21, 7.94, 0.51], [5.34, 4.04, 8.44], [7.55, 1.94, 8.38], [0.61, 2.87, 1.82], [5.93, 10.18, 10.22], [4.68, 7.44, 6.38], [8.27, 1.82, 1.88], [2.54, 9.28, 6.55], [5.86, 4.32, 2.85], [3.34, 9.44, 9.97], [1.75, 7.19, 8.25], [3.26, 4.62, 0.79]], "Sn": [[0.39, 1.78, 5.72], [6.86, 3.33, 9.62], [4.24, 0.41, 10.52], [8.22, 8.46, 2.72], [8.1, 6.14, 4.84]], "Zn": [[9.54, 4.9, 9.59], [9.15, 9.75, 5.64], [0.82, 6.82, 9.83], [5.66, 8.26, 10.37], [0.74, 9.32, 7.3], [5.36, 2.71, 4.67], [0.38, 10.08, 3.35], [4.93, 5.66, 5.47], [6.06, 8.61, 5.44], [5.23, 10.52, 3.05], [1.72, 0.88, 8.82], [2.07, 5.5, 7.36], [10.81, 9.62, 0.05], [0.02, 6.64, 5.65], [8.46, 7.19, 10.82]]}}, "density": {"method": "The volume that VASP's r²SCAN+rVV10 gave after the learned potential's quench.", "known_error": "It was 4% from the measured density (root mean square) in 45 oxide glasses and dense films.", "g_per_cm3": 6.55}, "thermal_conductivity": {"method": "Calculated by the harmonic theory of Allen and Feldman, in r²SCAN+rVV10 without spin, by our plane-wave PAW DFT code. That relaxed the cell's atoms again at its volume, to 0.003 eV/Å, and found its force constants by perturbation theory, at 500 eV and Γ. They were interpolated to 4×4×4 wavevectors, with the long-ranged forces of the Born charges. A mode's diffusivity sums its couplings to the others by the heat flux, and we gave that sum's delta function a Gaussian's standard deviation of 0.98 meV, which is four spacings of the lower half of the modes. The modes have Bose–Einstein statistics, and the structure is frozen at every temperature. Anharmonicity, the long free paths of sound waves, any electrons' heat and a film's interfaces are left out.", "known_error": "It usually reads low, and it failed its check on films. For about 55 bulk oxide glasses at room temperature, it gave a median 0.8 of the measured value, and 0.65 to 1.1 for eight in ten. About a quarter of those were measured as diffusivities, which we multiplied by our own heat capacities. For 19 oxide and nitride films the median was 0.8 too, but that range was 0.5 to 1.6, and it predicted the changes between one laboratory's films no better than assuming none. In–Zn and In–Ga–Zn oxides read 0.45 to 0.75, and no oxide of Hf or Zr could be checked. Other temperatures are nearly unchecked, and the cold values can be much lower still, as Si₃N₄'s was at 100 K.", "at_300_k_w_per_m_k": 0.809, "along_x_y_and_z_at_300_k_w_per_m_k": [0.877, 0.772, 0.779], "by_temperature_w_per_m_k": {"100 K": 0.462, "150 K": 0.603, "200 K": 0.7, "250 K": 0.765, "300 K": 0.809, "400 K": 0.862, "500 K": 0.891, "600 K": 0.907}}, "dielectric_response": {"method": "Perturbation theory in r²SCAN+rVV10 by our DFT code, on a shifted 2×2×2 mesh, with the ions' part from the harmonic modes at Γ. One soft mode can dominate that part in a cell.", "known_error": "These weren't themselves checked against measurements. In 356 oxide cells both constants were a median 2% above those of a method in VASP, whose static constant erred by about 25% against measured oxides. That one was 1.6 to 1.8 times too high for five of nine films with much La or Zr, and only 0.4 to 0.6 of the four highest measured constants, those of Nb₂O₅, SrTa₂O₆, LaLuO₃ and a bismuth borate.", "electronic_dielectric_constant": 4.49, "static_dielectric_constant": 19.4, "mean_born_charges_e": {"In": 3.25, "O": -2.13, "Sn": 3.94, "Zn": 2.14}}, "run_times": ["r²SCAN+rVV10 relaxation, perturbation theory with a field and Allen–Feldman sums in our DFT code (100 atoms): 847 s on 16 vCPUs (AMD EPYC)."]}